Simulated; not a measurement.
{"step": "CH2CHN* → CHCHN* + H*", "face": "NiAl(110)", "about": "Part of a network of reactions for the thermal atomic layer deposition of NiAl on itself. The slab was cut from the crystal at rev-vdW-DF2's lattice (a = 2.881 Å), and is 6.2 Å thick, with its lowest 50% of atoms held and Al and Ni outermost. In rev-vdW-DF2 it had the lowest surface energy of 8 endings of 5 low-index faces that aren't polar, each in its smallest cell, at chemical potentials midway between those of the film's equilibria with its two neighbouring solids. In rev-vdW-DF2's tests of this slab with Cl, CO and an adatom, a finer k-mesh than the energies' moved an energy of adsorption by up to 0.02 eV (1.2%), a wider cell (where the site was the same) by 0.01 eV (1.1%), and more held layers by 0.04 eV (2.9%), where the percentages are of those energies' mean size.", "method": "Plane-wave PAW DFT in our DFT code. rev-vdW-DF2 made the structures and vibrations, from starts that learned potentials proposed, and r²SCAN+rVV10, optB88-vdW and RPBE are single points on those structures. optB88-vdW is close kin to rev-vdW-DF2, so their agreement shows little, and RPBE has no dispersion, so it binds large fragments too weakly. A star marks what is adsorbed. Each fragment is alone in its cell on a clean face, where a film that grows is crowded and rough. Energies are electronic, with no zero-point energy unless they say so. The slab is Al32Ni32, with its lowest 32 atoms held, in a cell of 0.94 nm² by 22.5 Å, with a dipole correction. Its k-mesh is 2×2 shifted for structures and 3×3 for energies, which are extrapolated from a Gaussian smearing of 0.2 eV. Each energy had a search for lower electronic states. rev-vdW-DF2's also tested for a magnet, and the other methods have spin only where it found one. Wavenumbers are with the slab held still, so by the reduced mass the stretch of a bond to one of its atoms is too low, by up to about half where that atom is much the lighter. Reactants and products are each at their lowest found, and apart, from runs that aren't among those timed here. Atoms count as bonded within 1.22 times the sum of their covalent radii plus 0.1 Å, and hollows of different stacking aren't told apart.", "search": "The learned potential PET-MAD began 18 scans and 40 guesses with the bonds half made, and refined the lowest, which it also tried at 24 other places. Another learned potential climbed from 32 copies of the lowest tops. DFT tried 1 of the lowest paths, and a lower one may exist. Moves between sites and conformers are taken to be faster than the step. One calculator jumped between all these structures, which is the likely cause of any warning on its trajectory's energy.", "known_errors": ["Against 15 barriers of small molecules on Ru, Rh, Ir and NiAl, derived from measurements (three are those of functionals that match molecular beams, one of them RPBE), the mean absolute error was 0.41 eV (46% of the mean size) in rev-vdW-DF2, 0.50 (55%) in r²SCAN+rVV10, 0.35 (39%) in optB88-vdW and 0.16 (18%) in RPBE. On average rev-vdW-DF2 put the 7 from the gas 0.56 eV (77%) too low, the 5 splittings on the surface 0.29 eV (31%) too low and the 3 recombinations 0.28 eV (22%) too high. In rev-vdW-DF2, 29 differences between them of over 0.2 eV (0.87 on average) were 58% off, and 86% had the right sign. So rev-vdW-DF2 missed our pass mark (0.2 eV and 25%, with differences under 50% off and 85% right in sign). RPBE met it. Trends between faces are barely tested. No measured case had a halogen, a precursor or a large ligand, or was on Mo or a silicide.", "A random 162 steps were searched again on PET-MAD alone, about three times as hard and from another seed. In rev-vdW-DF2 its top was over 0.1 eV lower (about 14% of a typical barrier) in 24, and that much higher in 11. Only 10 of the lower ones were converged saddles that lead to the products, and those were at most 0.5 eV lower.", "As a test of the program alone, VASP made r²SCAN+rVV10 single points on the same structures for 1099 steps of smaller fragments without spin. Its barriers differed from our DFT code's by a mean 0.004 eV (0.6% of their mean size), and by at most 0.03."], "outcome": "The top is a saddle that was converged on DFT's forces, with a negative curvature along its mode. DFT relaxations from its two sides gave the structures before and after it. Those could stop at 0.05 eV/Å, so either may be a shelf and no true minimum.", "top_above_the_reactants_eV": {"rev-vdW-DF2": 0.76, "r²SCAN+rVV10": 0.67, "optB88-vdW": 0.86, "RPBE": 0.85, "range": "0.19 eV, 24% of their mean size (0.19 eV without RPBE)"}, "reaction_energy_eV": {"rev-vdW-DF2": 0.22, "r²SCAN+rVV10": 0.07, "optB88-vdW": 0.31, "RPBE": 0.3, "range": "0.24 eV, 107% of their mean size (0.24 eV without RPBE)", "signs": "agree"}, "rates": {"about": "By transition-state theory, at kT/h over the highest in free energy of the top and the two sides, with no tunnelling, diffusion or count of equivalent paths. Where two fragments meet, a constant is per site, and is to be multiplied by both coverages. The adsorbate's atoms vibrate harmonically on a rigid slab, with imaginary modes and those under 50 cm⁻¹ raised to that, which understates the entropy of what is loosely bound.", "°C": [200, 300, 400], "forward": {"rev-vdW-DF2_zero_point_change_to_the_top_eV": -0.15, "rev-vdW-DF2_prefactor_over_the_top_at_300_°C_per_s": "6.5e+12", "log10_rate_constant_per_s": {"rev-vdW-DF2": [6.2, 7.4, 8.3], "r²SCAN+rVV10": [7.2, 8.2, 8.9], "optB88-vdW": [5.2, 6.6, 7.6], "RPBE": [5.3, 6.7, 7.6], "range": [2.0, 1.6, 1.3], "range_without_RPBE": [2.0, 1.6, 1.3]}}, "backward": {"rev-vdW-DF2_zero_point_change_to_the_top_eV": -0.01, "rev-vdW-DF2_prefactor_over_the_top_at_300_°C_per_s": "1.0e+13", "log10_rate_constant_per_s": {"rev-vdW-DF2": [7.4, 8.4, 9.1], "r²SCAN+rVV10": [6.7, 7.8, 8.6], "optB88-vdW": [7.3, 8.3, 9.1], "RPBE": [7.3, 8.3, 9.1], "range": [0.7, 0.6, 0.5], "range_without_RPBE": [0.7, 0.6, 0.5]}}}, "in_rev-vdW-DF2": {"apart": {"CH2CHN*": "C to 1 Al; C to 1 Ni; N to 1 Al and 2 Ni", "CHCHN*": "C to 1 Al and 2 Ni; C to 1 Ni; N to 2 Al and 1 Ni", "H*": "H to 1 Al and 2 Ni"}, "along_the_path": {"before": {"eV_against_the_top_on_the_structures_mesh": -0.68, "parting_C1–H2_Å": 1.13, "bonded": "C to 1 Al and 1 Ni; C to 1 Ni; N to 2 Al and 1 Ni"}, "top": {"eV_against_the_top_on_the_structures_mesh": 0.0, "parting_C1–H2_Å": 1.76, "bonded": "C to 1 Al and 2 Ni; H to 1 Ni; C to 1 Ni; N to 2 Al and 1 Ni"}, "after": {"eV_against_the_top_on_the_structures_mesh": -0.49, "parting_C1–H2_Å": 2.95, "bonded": "C to 1 Al and 2 Ni; H to 1 Al and 2 Ni; C to 1 Ni; N to 2 Al and 1 Ni"}}, "at_the_top": {"bonds_to_the_slab_Å": {"C1–Ni(s)": [2.01, 2.22], "C1–Al(s)": [2.25], "H2–Ni(s)": [1.5], "C4–Ni(s)": [2.01], "N6–Al(s)": [1.91, 1.95], "N6–Ni(s)": [2.07]}, "own_bonds_Å": {"C1–H3": 1.1, "C1–C4": 1.44, "C4–H5": 1.1, "C4–N6": 1.37}, "bader_charge_e": -1.88, "bader_charges_e": {"C1": -0.56, "H2": -0.1, "H3": 0.04, "C4": 0.36, "H5": 0.06, "N6": -1.68}, "work_function_eV": {"clean": 4.89, "with_it": 4.37}, "d_band_centre_of_the_bonded_atoms_when_clean_eV": -1.53, "largest_move_of_a_slab_atom_Å": 0.32, "wavenumbers_cm-1": "749i 236 260 323 373 397 443 495 698 793 877 1026 1163 1209 1328 1826 2933 3009", "structure_Å": "C1 0.00 0.00 1.47; H2 -0.17 1.75 1.39; H3 0.76 -0.23 2.24; C4 -1.31 -0.48 1.82; H5 -1.43 -1.17 2.67; N6 -2.41 -0.06 1.12; Al(s) 1.32 -1.04 -0.03; Ni(s) -1.11 -1.17 -0.06; Ni(s) 0.35 1.37 0.04; Al(s) -3.81 -0.97 0.12; Al(s) -2.25 1.44 -0.04"}}, "run_times": ["a search for a fragment's poses with the learned potential PET-MAD (70 atoms): 256 s on 16 vCPUs (AMD EPYC).", "a search for a step's saddles with the learned potential PET-MAD (70 atoms): 537 s on 16 vCPUs (Intel Xeon).", "rev-vdW-DF2 search for a saddle and its ends in our DFT code, with the learned potential PET-MAD choosing the steps (70 atoms): 315 s on 16 vCPUs (AMD EPYC).", "rev-vdW-DF2 relaxation of a slab in our DFT code (64 atoms): 23 s on 16 vCPUs (AMD EPYC).", "rev-vdW-DF2 single point on a slab in our DFT code, with a search for lower electronic states, 3 runs (64 to 70 atoms): 11 to 148 s each on 16 vCPUs (AMD EPYC).", "r²SCAN+rVV10 single point on a slab in our DFT code, with a search for lower electronic states, 2 runs (64 to 70 atoms): 71 to 87 s each on 16 vCPUs (AMD EPYC).", "optB88-vdW single point on a slab in our DFT code, with a search for lower electronic states, 2 runs (64 to 70 atoms): 18 to 82 s each on 16 vCPUs (AMD EPYC, Intel Xeon).", "RPBE single point on a slab in our DFT code, with a search for lower electronic states, 2 runs (64 to 70 atoms): 17 to 43 s each on 16 vCPUs (AMD EPYC, Intel Xeon).", "searches for saddles and their ends with a learned potential, and not DFT (70 atoms): 5 s on one shared H100.", "rev-vdW-DF2 force constants of an adsorbate by finite differences in our DFT code (70 atoms): 313 s on 16 vCPUs (AMD EPYC)."]}